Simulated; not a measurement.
{"film": "amorphous In–Zn oxide (In:Zn = 1:3)", "defect": "a proton", "series": "Protons in whole cells of amorphous In–Ga–Zn oxides, from film to film", "method": "Plane-wave PAW DFT in our DFT code, at the one k-point (¼, ¼, ¼) and at the film's own fixed lattice. r²SCAN found the structures, with the middle of a smooth cutoff at 330 eV in the searches and then at 540 eV. HSE06, DD-PBE0 and HISS are single points at those structures, at 510 eV. DD-PBE0 has 1/ε∞ = 0.252 of exact exchange, by the film's calculated ε∞, and HISS is a double range-separated hybrid. An even number of electrons was relaxed without spin, and then tested for a lower magnetic state in r²SCAN, but not in the hybrids. \"HSE06, relaxed\" has each structure converged again in HSE06. The search alone was at the k-point (½, ½, ½). A site is named by the metals about its O in the perfect film. The proton was relaxed from three starts on every O, and from more on the lower ones, with no anneal of the film. The hydride was relaxed in holes throughout the cell, and again about the lowest. A minimum or a hop wasn't kept if its atoms that move over 0.5 Å are 20 or more, and form a chain across the cell, and so join their own images. A glass can relax for good when it's disturbed. So at low or limiting minima the defect was undone and the film relaxed, and any gain of over 0.05 eV was added back there, and at each minimum that is nearer to that film than to the first. That test can miss a gain, so a low site may still owe some of its depth to one. It can also find a gain that a form hadn't taken, which puts that form too high. At −1, H was also searched throughout the cell as a hydroxyl beside two electrons that metals trap, mostly by drawing two metals together as the O between them made way. That search was at (¼, ¼, ¼), and passed over any form whose undoing left the glass itself lower. Each such form has its own correction for images. It had no hops, so how fast it arises is unknown. Hops between those minima were then tried in rounds, the likeliest to carry the flow first, by nudged elastic bands or from guessed saddles, and each saddle was converged and relaxed down both sides. It gets the lesser of their gains, and lies no lower than either. A converged elastic band also joins its own ends, at its top, and a low one that failed to was run longer, with twice the images. A band can step over a narrow saddle or a gain, or pass through a minimum or a hop that spans the cell, and so may join its ends too low. The search paired only minima whose O lie within 3.5 Å in the perfect film, and tried at most two hops between two O. But the film can shift two O together, so a last stage also allowed pairs whose O lie further apart, and any hop that was guessed to be low. It tried those that were likely to lower the way across, in up to six rounds. The long-range barrier is the top of the lowest way that was found from a site to its own periodic image, over the cell's lowest site, without the zero-point energy. The diffusivity D is that of one defect in equilibrium on the whole periodic network, as the mean of three axes. The search aims at the lowest way in any direction, so D is often that of one channel, which repeats from cell to cell. Rates are from harmonic transition-state theory with quantum modes and no thermal expansion, times Skodje and Truhlar's tunnelling factor for a parabolic barrier. A prefactor is one saddle's rate divided by exp(−barrier/kT), so it includes the zero-point energy, which the barrier leaves out. Every method's rate has r²SCAN's prefactor, in which any other mode within 15 cm⁻¹ of zero counts as 15. The modes are the whole cell's, at the search's settings. A site's share of the time includes its vibrations' free energy, and a rate from the lowest site counts only for that site's share. Only the sites and saddles that matter most were converged at 540 eV, and have their own hybrids and modes. The rest keep the search's energies, moved as those moved on average, though a hybrid can reorder them by a few tenths of an eV. A linear fit of ours, of the hybrids' energies to interatomic distances, then picked any further minima of charge +1 that a hybrid might put under the lowest, and up to three of those were converged too. One was passed over if it lay in another relaxed film, or if its own or a neighbour's undoing showed a gain in r²SCAN, or by that fit one of over half its depth in a hybrid. No value is the fit's. It also picked saddles to converge, where their assumed heights made a hybrid's way across seem too low or too high. A step's free energy is never taken as lower than that of either end. Where unconverged minima more than halved D in that way, the weightiest were converged too. A missed hop would make D too low, and a missed deeper site too high. A real film also has rarer and deeper sites than one cell, and other defects that trap, so fewer defects should move more slowly there. A formation energy has the Fermi level at the same method's conduction edge, with the atoms at rest, counts O from ½O₂ and H from ½H₂, and has Kumagai and Oba's correction for a charge's images, as the mean over the cell's converged structures at that charge. The level is the Fermi level at which the lowest forms that were found at the two charges tie, wherever they lie in the cell. It's counted from that edge, so one in the gap is negative. D at the edge is for the Fermi level at the conduction edge, if the proton freely becomes the cell's lowest hydride or, where that was searched, its lowest hydroxyl beside two trapped electrons, which are assumed not to move. It counts H's own three modes in each. A hydride can in fact hop, which may raise it by several decades where the (+1/−1) level is in the gap, while a lower form at −1 would lower it. In, Ga and Zn count as bonded to O within 2.65, 2.35 and 2.5 Å, and to H within 2.45, 2.2 and 2.25. A bond to O is broken or made if it passes that by 0.15 Å on both sides.", "film's_making": "The film is modelled by 7 cubic, periodic and stoichiometric cells of 153 atoms, with no surface and no hydrogen of their own. A learned potential cooled each from a melt, at 30 K/ps from 1,900 to 700 K, at no pressure. Most compositions were cooled more slowly, but those like this one then tend to crystallise. 3 more of this film's cells were dropped for beginning to crystallise. r²SCAN relaxed the cells to zero pressure, though a cube keeps a shear stress of about 1 GPa, and aged them: it put a vacancy (neutral, and +2) or a proton at each O, or a hydride beside each metal atom, relaxed, undid that and relaxed again, and kept any form that was over 0.04 eV lower with no O–O or metal–metal bond. A wider search can still find lower ones. A sputtered or ALD film isn't made so, and its structure may differ.", "known_errors": "In six cells of different compositions, r²SCAN's search went on with more starts at every O and about 70% more hops, but within its limits on which minima it pairs. That moved the barrier by at most 0.04 eV (3%), and D at 300 °C by at most 0.4 of a decade. An anneal by a learned potential, of 32 ps at up to 900 K, then led to a deeper site in two, by 0.12 and 0.18 eV (9 and 15% of the barrier, and about a decade in D), or in all six, by up to 0.5, if changes that span the cell count. In 14 cells the lowest site and the two weightiest saddles were converged again in a cell eight times as large, in r²SCAN at the lower cutoff and with no new search. The heights of 27 saddles moved by 0.12 eV (root mean square; 9% of the mean barrier), and by up to 0.3, while 1 didn't converge. None of those cells was of lowered density. Some of a site's depth in a hybrid may be a gain of the film's that r²SCAN lacks. The remaining tests were of single hops in such films. At the full cutoff and with opposite finite differences, 12 hops' r²SCAN prefactors moved by 0.08 of a decade (root mean square; 20%), but the harmonic approximation itself wasn't tested. At the same structures, 31 r²SCAN barriers differed in VASP by 0.05 eV (root mean square; 6%). Against the RPA at the same structures, 36 barriers of defects with H were on average 12% lower in r²SCAN, and 7 to 8% in HSE06 and DD-PBE0, while HISS's scattered by 12%. For 24 of bare vacancies, the root mean square difference was 5% in HSE06 and DD-PBE0, 10% in r²SCAN and 14% in HISS.", "lab_check": "For H⁺ in crystalline In₂O₃, HSE06's diffusivity at 450 °C was 6 times the measured one, within our bar of 30 times, but its activation energy was 44% (0.21 eV) too high, which misses our bar of 25%. In amorphous InGaZnO₄, HSE06's diffusivity (a geometric mean of eight cells) was off from four measured ones by a factor of 12 (from the logarithms' root mean square), within the bar of 30, being about 12 times too low at 100 °C and 19 times too high at 400. Its activation energy was 54% (0.44 eV) over the slope through those four, which misses the bar of 25%, and the other methods' were 46 to 68% over. The search was widened after the first comparison, in which HSE06 had a factor of 14 and 61%. The four are from one study, by way of a later paper's figure, of films rich in H whose ratio we took to be 1:1:1, and don't lie on one line: deuterium's slope up to 200 °C is 0.89 eV, and H's from 300 °C is 1.29. In crystalline ZnO, where we set no bar as measured slopes disagree, HSE06's diffusivity at 300 °C was about 85 times two measured ones, which traps may lower. Models of films' anneals and transistors' drift that were built on like calculations have missed their tests against measurements.", "cell": {"name": "cell 4", "atoms": "In18 Zn54 O81", "side_Å": 12.36, "film's_density_g/cm³": 6.03, "defects_per_cm³": "5e+20"}, "search": "372 relaxations and 370 tried hops (10 of them in the last stage) gave 340 minima and 313 saddles that were kept. Of those, 5 sites and 15 tops were converged at 540 eV and kept, which in r²SCAN at 300 °C have 89% of the defect's time and 57% of the resistance. The main ones are given.", "lowest_sites": [{"site": "O 131 (Zn4)", "hydrogen": [{"nearest_O_Å": 0.981, "next_O_Å": 1.93, "between_those_O_Å": 2.87, "nearest_O's_metals": "Zn at 1.96 Å (4 O), Zn at 2.10 Å (5 O), Zn at 2.13 Å (4 O)", "Bader_charge_e": 0.59}], "film's_change": {"furthest_move": "O by 1.07 Å", "move_over_0.5_Å": "1 O", "bonds_broken": "3 Zn–O", "bonds_made": "1 Zn–O"}, "over_the_lowest_eV": {"r²SCAN": 0.0, "HSE06": 0.0, "DD-PBE0": 0.0, "HISS": 0.0, "HSE06, relaxed": 0.0}, "share_of_the_defect's_time_in_r²SCAN": {"100 °C": "20%", "400 °C": "13%"}}, {"site": "O 130 (Zn4)", "hydrogen": [{"nearest_O_Å": 1.033, "next_O_Å": 1.47, "between_those_O_Å": 2.49, "nearest_O's_metals": "Zn at 1.99 Å (4 O), Zn at 1.99 Å (4 O), Zn at 1.99 Å (4 O)", "Bader_charge_e": 0.64}], "film's_change": {"furthest_move": "O by 1.74 Å", "move_over_0.5_Å": "5 O and 3 Zn", "bonds_broken": "9 Zn–O", "bonds_made": "1 In–O and 7 Zn–O"}, "over_the_lowest_eV": {"r²SCAN": 0.01, "HSE06": 0.04, "DD-PBE0": 0.04, "HISS": 0.09, "HSE06, relaxed": 0.04}, "share_of_the_defect's_time_in_r²SCAN": {"100 °C": "5%", "400 °C": "2%"}}, {"site": "O 96 (InZn3)", "hydrogen": [{"nearest_O_Å": 0.97, "next_O_Å": 2.19, "between_those_O_Å": 3.09, "nearest_O's_metals": "Zn at 2.04 Å (5 O), Zn at 2.10 Å (4 O), In at 2.32 Å (6 O)", "Bader_charge_e": 0.56}], "film's_change": {"furthest_move": "Zn by 0.73 Å", "move_over_0.5_Å": "1 Zn", "bonds_broken": "1 Zn–O", "bonds_made": "1 Zn–O"}, "over_the_lowest_eV": {"r²SCAN": 0.02, "HSE06": 0.08, "DD-PBE0": 0.08, "HISS": 0.19, "HSE06, relaxed": 0.08}, "share_of_the_defect's_time_in_r²SCAN": {"100 °C": "51%", "400 °C": "38%"}}], "lowest_way_across_in_r²SCAN": {"steps": 15, "sites": "O 129 (Zn4), O 97 (InZn3), O 149 (InZn3), O 74 (Zn4), O 130 (Zn4), O 127 (InZn3), O 81 (InZn3), O 103 (In2Zn), O 129 (Zn4)"}, "limiting_steps": [{"step": "the film rearranges about the defect", "top": "a saddle", "sites": ["In2Zn2"], "H_moves_Å": 0.16, "film's_change": {"furthest_move": "Zn by 0.88 Å", "move_over_0.5_Å": "1 Zn and 1 O", "bonds_broken": "1 Zn–O", "bonds_made": "2 Zn–O"}, "hydrogen": [{"nearest_O_Å": 0.969, "next_O_Å": 2.1, "between_those_O_Å": 2.79, "nearest_O's_metals": "Zn at 2.07 Å (4 O), In at 2.16 Å (6 O), In at 2.47 Å (6 O)", "Bader_charge_e": 0.56}], "atoms_within_3.5_Å_of_the_moving_H_xyz": "H 0.00 0.00 0.00; O 0.30 -0.58 -0.71; O -0.27 2.08 -0.11; Zn 1.24 1.63 1.00; In -0.59 -2.48 -0.22; In -0.03 1.34 -2.23; Zn 2.36 -0.59 -0.95; Zn -2.28 1.55 -0.06; O -2.55 0.17 1.26; O 2.84 0.67 0.49; O -2.11 0.81 -2.08; O -0.82 -2.31 1.96; O 2.13 1.16 -2.01; Zn -1.72 -0.69 2.79; Zn -2.19 -1.23 -2.37; O 2.06 -0.97 2.60; O 1.39 -3.18 0.24", "imaginary_wavenumber_cm⁻¹": 93, "over_the_lowest_site_eV": {"r²SCAN": 0.95, "HSE06": 0.97, "DD-PBE0": 0.97, "HISS": 0.98, "HSE06, relaxed": 0.97}, "prefactor_from_r²SCAN's_lowest_site_THz": {"100 °C": 26.0, "200 °C": 26.0, "300 °C": 26.0, "400 °C": 27.0}, "share_of_the_network's_resistance_in_r²SCAN": {"100 °C": "42%", "400 °C": "12%"}}, {"step": "the proton moves to another O, with its O–H bond whole at the top", "top": "a saddle", "sites": ["In2Zn", "Zn4"], "H_moves_Å": 2.15, "film's_change": {"furthest_move": "Zn by 1.84 Å", "move_over_0.5_Å": "1 Zn", "bonds_broken": "4 Zn–O", "bonds_made": "4 Zn–O"}, "hydrogen": [{"nearest_O_Å": 0.976, "next_O_Å": 2.06, "between_those_O_Å": 2.76, "nearest_O's_metals": "Zn at 2.04 Å (4 O), Zn at 2.06 Å (4 O), Zn at 2.15 Å (4 O), Zn at 2.31 Å (5 O)", "Bader_charge_e": 0.6}], "atoms_within_3.5_Å_of_the_moving_H_xyz": "H 0.00 0.00 0.00; O -0.80 0.28 -0.49; O 0.90 -1.86 -0.05; Zn -1.08 0.94 1.70; Zn 0.43 0.89 -2.02; O 0.64 0.30 2.22; Zn -1.57 -1.59 -0.73; O 1.58 1.74 -0.79; In 2.36 -0.85 1.09; Zn -2.80 1.06 -0.54; O 1.05 -0.80 -2.83; O -1.83 -2.31 1.07; O -1.28 2.76 1.30; Zn 0.68 -2.50 -2.07; O -3.06 0.44 1.31; O -2.94 -0.45 -1.74", "imaginary_wavenumber_cm⁻¹": 154, "over_the_lowest_site_eV": {"r²SCAN": 1.02, "HSE06": 1.08, "DD-PBE0": 1.08, "HISS": 1.13, "HSE06, relaxed": 1.08}, "prefactor_from_r²SCAN's_lowest_site_THz": {"100 °C": 45.0, "200 °C": 40.0, "300 °C": 38.0, "400 °C": 37.0}, "share_of_the_network's_resistance_in_r²SCAN": {"100 °C": "10%", "400 °C": "7%"}, "sets_the_barrier_in": ["r²SCAN", "HSE06", "DD-PBE0", "HISS", "HSE06, relaxed"]}, {"step": "the proton moves to another O", "top": "a saddle", "sites": ["Zn4", "InZn3"], "H_moves_Å": 1.79, "film's_change": {"furthest_move": "Zn by 0.95 Å", "move_over_0.5_Å": "1 Zn", "bonds_broken": "1 Zn–O"}, "hydrogen": [{"nearest_O_Å": 1.234, "next_O_Å": 1.25, "between_those_O_Å": 2.47, "nearest_O's_metals": "Zn at 2.00 Å (4 O), Zn at 2.07 Å (4 O), In at 2.25 Å (6 O)", "Bader_charge_e": 0.6}], "atoms_within_3.5_Å_of_the_moving_H_xyz": "H 0.00 0.00 0.00; O 0.64 -1.00 0.32; O -0.70 1.02 -0.14; Zn -0.49 0.90 1.77; In 1.15 -1.09 -1.87; Zn -2.24 0.04 -1.14; O -1.01 -0.94 -2.21; Zn 0.21 -2.63 1.40; O 2.09 0.79 -2.03; Zn 2.66 -1.34 0.61; Zn -0.64 2.66 -1.38; O -3.20 -0.49 0.43; O 0.87 1.86 2.64; Zn 2.56 2.17 -0.52; O -1.39 -0.16 3.09", "imaginary_wavenumber_cm⁻¹": 1105, "over_the_lowest_site_eV": {"r²SCAN": 1.16, "HSE06": 1.21, "DD-PBE0": 1.22, "HISS": 1.32, "HSE06, relaxed": 1.21}, "prefactor_from_r²SCAN's_lowest_site_THz": {"100 °C": 7200.0, "200 °C": 2400.0, "300 °C": 1200.0, "400 °C": 790.0}, "share_of_the_network's_resistance_in_r²SCAN": {"100 °C": "10%", "400 °C": "5%"}}], "long-range_barrier_eV": {"r²SCAN": 1.02, "HSE06": 1.08, "DD-PBE0": 1.08, "HISS": 1.13, "HSE06, relaxed": 1.08}, "its_range_across_methods": {"eV": 0.11, "percent_of_their_mean": 11}, "that_barrier_plus_the_lowest_site's_formation_energy_eV": {"r²SCAN": -0.08, "HSE06": 0.14, "DD-PBE0": 0.45, "HISS": 0.47, "HSE06, relaxed": 0.17}, "level_(+1/−1)_between_the_lowest_forms,_with_H⁻_alone_at_−1,_from_the_conduction_edge_eV": {"r²SCAN": 1.15, "HSE06": 1.01, "DD-PBE0": 0.69, "HISS": 0.64, "HSE06, relaxed": 0.98}, "that_level_with_the_lower_of_H⁻_and_a_hydroxyl_beside_two_trapped_electrons_eV": {"r²SCAN": 1.13, "HSE06": 0.99, "DD-PBE0": 0.67, "HISS": 0.64, "HSE06, relaxed": 0.96}, "methods_agree_on_that_one's_sign": true, "note_on_it": "In r²SCAN it rests on a shallow trap, whose electrons the band may take in a larger cell.", "diffusivity": {"100 °C": {"log10_of_D_in_cm²/s": {"r²SCAN": -14.1, "HSE06": -14.4, "DD-PBE0": -14.4, "HISS": -15.3, "HSE06, relaxed": -14.4}, "range_in_decades": 1.2, "log10_of_D_at_the_edge": "the same", "proton's_over_deuteron's_in_r²SCAN": 1.6}, "200 °C": {"log10_of_D_in_cm²/s": {"r²SCAN": -11.4, "HSE06": -11.6, "DD-PBE0": -11.7, "HISS": -12.3, "HSE06, relaxed": -11.6}, "range_in_decades": 0.9, "log10_of_D_at_the_edge": "the same", "proton's_over_deuteron's_in_r²SCAN": 1.5}, "300 °C": {"log10_of_D_in_cm²/s": {"r²SCAN": -9.6, "HSE06": -9.8, "DD-PBE0": -9.9, "HISS": -10.3, "HSE06, relaxed": -9.8}, "range_in_decades": 0.6, "log10_of_D_at_the_edge": "the same", "proton's_over_deuteron's_in_r²SCAN": 1.4}, "400 °C": {"log10_of_D_in_cm²/s": {"r²SCAN": -8.4, "HSE06": -8.6, "DD-PBE0": -8.6, "HISS": -8.9, "HSE06, relaxed": -8.6}, "range_in_decades": 0.5, "log10_of_D_at_the_edge": "the same", "proton's_over_deuteron's_in_r²SCAN": 1.3}}, "Arrhenius_fit_of_D": {"activation_energy_eV": {"r²SCAN": 0.95, "HSE06": 0.96, "DD-PBE0": 0.97, "HISS": 1.06, "HSE06, relaxed": 0.96}, "log10_of_D0_in_cm²/s": {"r²SCAN": -1.3, "HSE06": -1.4, "DD-PBE0": -1.4, "HISS": -1.0, "HSE06, relaxed": -1.3}}, "notes": ["The defect was undone at 84 minima of charge +1, and the film gained under 0.05 eV at each."], "run_times": ["rough r²SCAN relaxations of a search, in our DFT code, 3 runs (153 atoms): 19 to 41 s each on 8 vCPUs (AMD EPYC).", "rough r²SCAN searches for saddles, from guesses or nudged elastic bands, with their descents, in our DFT code, 120 runs (154 atoms): 26 to 124 s each on one H200.", "rough r²SCAN relaxations of a search, in our DFT code, 87 runs (153 atoms): 7 to 21 s each on one H200.", "rough r²SCAN searches for saddles, from guesses or nudged elastic bands, with their descents, in our DFT code, 10 runs (154 atoms): 59 to 635 s each on 8 vCPUs (AMD EPYC, Intel Xeon).", "rough r²SCAN nudged elastic bands with twice the images, and their saddles and descents, in our DFT code (154 atoms): 222 s on 8 vCPUs (AMD EPYC).", "r²SCAN relaxation and single point, in our DFT code, 5 runs (154 atoms): 16 to 21 s each on one H200.", "single points in HSE06, DD-PBE0, HISS, with the search for lower states, in our DFT code, 16 runs (154 atoms): 33 to 57 s each on one H200.", "HSE06 relaxation and single point, in our DFT code, 5 runs (154 atoms): 21 to 29 s each on one H200.", "the whole cell's rough r²SCAN force constants, by finite differences, in our DFT code, 16 runs (154 atoms): 103 to 162 s each on one H200.", "r²SCAN saddle search and single point, in our DFT code, 11 runs (154 atoms): 12 to 20 s each on one H200.", "HSE06 saddle search and single point, in our DFT code, 11 runs (154 atoms): 22 to 31 s each on one H200.", "the molecule H₂ in each method, in our DFT code (2 atoms): 55 s on one H200.", "r²SCAN saddle search and single point, in our DFT code, 4 runs (154 atoms): 203 to 353 s each on 8 vCPUs (AMD EPYC, Intel Xeon).", "single points in HSE06, DD-PBE0, HISS, with the search for lower states, in our DFT code, 4 runs (154 atoms): 40 to 45 s each on one H100.", "HSE06 saddle search and single point, in our DFT code, 4 runs (154 atoms): 24 to 43 s each on one H100.", "the whole cell's rough r²SCAN force constants, by finite differences, in our DFT code, 4 runs (154 atoms): 123 to 187 s each on one H100."]}